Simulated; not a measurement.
{"formula": "BaMo2O3(PO4)(P2O7)", "space_group": "Cc", "property": "effective masses", "method": {"name": "r²SCAN+U without spin–orbit coupling or phonons, as the bare bands' conductivity masses, averaged over each edge's carriers at 300 K", "program": "The DFT code and BoltzTraP2 26.3.1"}, "notes": ["A carrier's mass is the harmonic mean over directions.", "The distance to the next band is the least at one k-point, among the states within 0.1 eV of the edge.", "A density-of-states mass is that of one band with both spins which would hold as many carriers.", "The moments are held in their order, which a real crystal may have lost at 300 K. Another order, even of nearly the same energy, can halve or double a heavy mass.", "These masses can depend strongly on the U, and with the same U two codes differed by a quarter in one of our tests. Real carriers in such a crystal may hop as small polarons, which are left out.", "Coordinates of k are in the reciprocal axes of the conventional cell.", "The remaining notes are on the crystal's structure and ground state.", "The gap in r²SCAN+U may be too narrow, but a U on Mo or W can also open a gap in a crystal that is really a metal.", "r²SCAN+U can choose the wrong magnetic order, or give one to a crystal that really has none.", "A U can give moments to a compound with one d electron that really has none, as it does the metal SrVO₃, and VO₂, whose ions really pair."], "caution": "Some of these results are doubtful; see the notes after them.", "values": {"electron_mass_mₑ": 11, "electron_masses_by_direction_mₑ": {"at 18° from a": 5.2, "along b": 21, "at 18° from the normal to the ab plane": 43}, "electron_density_of_states_mass_mₑ": 7.1, "effective_density_of_conduction_states_at_300_K_per_cm3": 4.7e+20, "conduction_bottom_at": "zone-boundary point k = (1, 0, 0)", "distance_to_the_next_conduction_band_of_its_spin_eV": 0.0, "distance_to_the_conduction_bottom_of_the_other_spin_eV": 0.1, "hole_mass_mₑ": 2.3, "hole_masses_by_direction_mₑ": {"at 7° from a": 1.3, "along b": 2.7, "at 7° from the normal to the ab plane": 6.7}, "hole_density_of_states_mass_mₑ": 1.6, "effective_density_of_valence_states_at_300_K_per_cm3": 5.1e+19, "valence_top_at": "zone-boundary point k = (1, 0, 0)", "distance_to_the_next_valence_band_of_its_spin_eV": 0.04, "distance_to_the_valence_top_of_the_other_spin_eV": 1.27}, "structure": {"cell": {"a": 13.123, "b": 9.698, "c": 8.673, "beta": 99.54}, "sites": [["Ba", "4a", -0.0013, 0.0434, -0.0025], ["Mo", "4a", 0.1529, 0.3326, 0.3436], ["Mo", "4a", 0.348, 0.1506, 0.1687], ["P", "4a", 0.0087, 0.4313, 0.0031], ["P", "4a", 0.2207, 0.1146, 0.8079], ["P", "4a", 0.2842, 0.3926, 0.6966], ["O", "4a", 0.0552, 0.3327, 0.1376], ["O", "4a", 0.0812, 0.2284, 0.439], ["O", "4a", 0.0913, 0.4945, 0.9192], ["O", "4a", 0.1135, 0.0629, 0.7481], ["O", "4a", 0.2225, 0.2758, 0.7703], ["O", "4a", 0.2284, 0.4773, 0.2275], ["O", "4a", 0.2327, 0.2062, 0.2717], ["O", "4a", 0.2352, 0.1093, 0.9882], ["O", "4a", 0.2699, 0.3644, 0.5184], ["O", "4a", 0.3095, 0.0498, 0.7436], ["O", "4a", 0.3829, 0.3087, 0.1152], ["O", "4a", 0.3976, 0.394, 0.7585], ["O", "4a", 0.4402, 0.1632, 0.3872], ["O", "4a", 0.4511, 0.046, 0.0705]], "relaxed_in": "r²SCAN+U (U = 2.7 eV on Mo)", "starting_structure": "a calculated one from the Materials Project"}, "ground_state": {"method": "r²SCAN+U", "program": "dft", "energy_above_hull_meV_per_atom": 0, "magnetic_order": "ferromagnetic", "kind_of_order_is_decided_in_this_method": false}, "notes_on_the_results": {"notes": ["HSE06 puts the conduction bottom at Γ, so the electrons' masses may differ from these.", "The remaining notes are on the crystal's structure and ground state.", "The magnetic order is undecided, since the lowest states are too close to rank with confidence.", "The gap depends on the order: in r²SCAN+U and on the same k-points, another state, with opposed spins and no net moment, has a gap that is 0.20 eV wider."], "on_the_method": {"known_error": "We have no test on magnets or on bands as narrow as its electrons', whose masses depend strongly on the functional and the U, and whose real carriers often hop as small polarons."}}, "run_times": {"this_property": ["r²SCAN+U single point with band energies, 5 runs (40 atoms, 96 k-points, spin-polarised): from 1.9 min (bands at 39 k-points) to 5.5 min (bands at 320 k-points) on 16 vCPUs (AMD EPYC), summing to 19 min.", "BoltzTraP2, band interpolation and Boltzmann transport (40 atoms, 6 bands, 344 irreducible k-points): 5 s on 4 vCPUs (AMD EPYC).", "Together these used 5.0 vCPU-hours."]}}